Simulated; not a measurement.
{"formula": "K2As2Se3S", "space_group": "P1", "property": "band gap", "method": {"name": "HSE06, without phonons or spin–orbit coupling, but for the values that name the coupling", "program": "dft", "known_error": "In our tests on 150 semiconductors to which it gave 1 to 4 eV, HSE06 missed the measured gap by 0.3 eV on average, and was up to about 1 eV too narrow in ionic ones."}, "notes": ["HSE06's band edges were sought on its k-mesh, at points where the ground state's bands lie at or near their edges, and where its own levels pointed to a narrower gap. So a place that symmetry doesn't fix is usually taken from those bands, and is only rough.", "Coordinates of k are in the reciprocal axes of the conventional cell."], "caution": "The crystal's structure or ground state is in some doubt; see the notes after the results.", "values": {"band_gap_eV": 2.11, "gap_type": "indirect", "valence_top_at": "near k = (0.05, 0.34, −0.22)", "conduction_bottom_at": "near k = (0.48, −0.54, 0.37)", "least_direct_gap_eV": 2.36, "least_direct_gap_at": "near k = (−0.53, 0.41, 0.26)", "band_gap_with_spin_orbit_eV": 2.06}, "structure": {"cell": {"a": 6.261, "b": 6.508, "c": 6.777, "alpha": 114.98, "beta": 101.86, "gamma": 97.65}, "sites": [["K", "1a", 0, 0, 0], ["K", "1a", 0.3648, 0.7229, 0.4339], ["As", "1a", 0.6141, 0.4465, -0.039], ["As", "1a", 0.7888, 0.3263, 0.4605], ["Se", "1a", 0.4254, 0.2761, 0.5396], ["Se", "1a", 0.5134, 0.1013, -0.0042], ["Se", "1a", 0.9811, 0.4596, 0.9047], ["S", "1a", 0.8615, 0.6683, 0.4709]], "relaxed_in": "r²SCAN+rVV10", "starting_structure": "a calculated one from the Open Quantum Materials Database"}, "ground_state": {"method": "r²SCAN+rVV10", "program": "dft", "energy_above_hull_meV_per_atom": 27, "band_gap_eV": 1.58, "magnetic_order": "none"}, "notes_on_the_results": {"notes": ["The gap with spin–orbit coupling is HSE06's, less the 0.05 eV that the coupling takes from the gap in r²SCAN on this structure.", "The remaining notes are on the crystal's structure and ground state.", "The crystal's relaxation moved far from the starting structure."]}, "run_times": {"this_property": ["HSE06 single point with band energies (8 atoms, 48 k-points, bands at 8 k-points): 59 s on 16 vCPUs (Intel Xeon).", "r²SCAN single point (8 atoms, 48 k-points): 20 s on 4 vCPUs (Intel Xeon).", "r²SCAN single point (8 atoms, 180 k-points): 16 s on 16 vCPUs (Intel Xeon).", "r²SCAN single point with band energies (8 atoms, 48 k-points, bands at 162 k-points): 18 s on 16 vCPUs (Intel Xeon).", "r²SCAN single point with band energies, 3 runs (8 atoms, 48 k-points): from 32 s (bands at 15 k-points) to 52 s (bands at 60 k-points) on 4 vCPUs (Intel Xeon), summing to 2.2 min.", "r²SCAN+SOC single point with band energies (8 atoms, 48 k-points, with a search for the band edges over many further k-points): 65 s on 16 vCPUs (Intel Xeon).", "Together these used 52 vCPU-minutes.", "Of these, the runs added for a study of the band edges with spin–orbit coupling (methods run: r²SCAN, r²SCAN+SOC) used 36 vCPU-minutes.", "A calculation may also rest on runs that weren't added for it."]}}